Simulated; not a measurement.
{"title": "Br* + H* → HBr(g), at facing atoms of two dimer rows (Ge–Br and Ge–H) on otherwise H-covered Ge(001)-2×1", "sort": "recombinative desorption", "process": "epitaxy on Ge from the vapour, or its doping, pretreatment or contamination", "equation": "Br* + H* → HBr(g)", "surface": "H-covered Ge(001)-2×1: rows of dimers, eight to a cell. Each dangling bond bears H, except at the reacting site. The site is facing atoms of two dimer rows (Ge and Ge), of which the first bears Br and the second H. In the equation, * marks a group on the surface.", "series": [{"series": "recombinative desorption, as the reaction changes (crystal: Ge; face: (001)-2×1; cover of the other sites: H; site: facing atoms of two dimer rows)", "what_changes": "the reaction", "here": "Br* + H* → HBr(g), at facing atoms of two dimer rows (Ge–Br and Ge–H)"}, {"series": "recombinative desorption, as the crystal changes (reaction: Br* + H* → HBr(g); face: (001)-2×1; cover of the other sites: H; site: facing atoms of two dimer rows)", "what_changes": "the crystal", "here": "Ge, at facing atoms of two dimer rows (Ge–Br and Ge–H)"}, {"series": "recombinative desorption, as the site changes (reaction: Br* + H* → HBr(g); crystal: Ge; face: (001)-2×1; cover of the other sites: H)", "what_changes": "the site", "here": "at facing atoms of two dimer rows (Ge–Br and Ge–H)"}, {"series": "recombinative desorption, as the cover of the other sites changes (reaction: Br* + H* → HBr(g); crystal: Ge; face: (001)-2×1; at facing atoms of two dimer rows (Ge–Br and Ge–H))", "what_changes": "the cover of the other sites", "here": "H"}, {"series": "recombinative desorption, as the site's atoms change (reaction: Br* + H* → HBr(g); crystal: Ge; face: (001)-2×1; cover of the other sites: H; site: facing atoms of two dimer rows)", "what_changes": "the site's atoms", "here": "at facing atoms of two dimer rows (Ge–Br and Ge–H)"}], "method": {"slab": "The slab has 7 atomic layers, and was built at the bulk's r²SCAN+rVV10 lattice constants. Its lowest two layers are held, as is the underside's ending of H. The top's reconstruction and cover were chosen, and weren't tested against others. For this record DFT relaxed all but the 64 held atoms of the slab's 160 (Ge₁₁₂H₄₇Br), in a periodic cell of 16.00 by 16.00 Å at 90° (2.56 nm²) that is 25 Å high.", "dft": "Plane-wave PAW DFT in our DFT code, with a cutoff of 510 eV (around which the plane waves fade out), the single k-point (0.25, 0.25), Gaussian smearing of 0.02 eV and a dipole correction. Each gas is one molecule in a box, at the same cutoff. Structures were converged on r²SCAN+rVV10's own forces, to 0.03 eV/Å unless a doubt says otherwise, by our optimiser, in which a learned potential only chooses the next point. Each energy is then a single point with a search for lower electronic states, magnetic ones included. The values in HSE06-D3(BJ), rev-vdW-DF2 and RPBE are such single points on r²SCAN+rVV10's structures, and not those methods' own minima or saddles. RPBE has no dispersion term, so can put a state that dispersion binds, as it does a large adsorbed molecule, far too high.", "search": "Paths were searched with the potential PET-MAD (PET-MAD-S 1.6, learned from r²SCAN without spin), with D3(BJ) added. From 1 choice of reacting atoms it relaxed 95 poses with the bonds half made, tried to climb from 1 of them to saddles, and drove the bonds from 10 other starts, and found 10 paths, repeats included. 2 of the lowest paths were then tried in DFT. The record gives one that runs downhill from the gas if there is one, and otherwise the lowest, preferring those without side reactions. Each saddle has a negative curvature in DFT, and was followed down on both sides. A lower path, or another reaction altogether, may exist.", "zero_point_terms": "They are harmonic, from the vibrations of 12 atoms at and around the reacting bonds, with all the others held. Each is for r²SCAN+rVV10's own states, and needn't suit a method whose value is between others.", "warnings": "The optimiser's points go through the program's interface for dynamics, which can warn of a trajectory's energy whenever the search jumps to an unrelated structure. A real change of electronic state at a given structure shows against its single point, and is then listed as a doubt."}, "known_errors": ["This sort of step missed our check against measurements. Against 6 measured barriers to the desorption of H₂ from Si, Ge and diamond, and of HCl and HBr from Ge, with zero-point terms added and the lowest of our mechanisms for each, r²SCAN+rVV10 was off by 0.33 eV on average (15% of their mean size), and too high in 4. On the same structures the error was 0.34 eV (15%) in HSE06-D3(BJ), 0.43 eV (19%) in rev-vdW-DF2, 0.49 eV (21%) in RPBE. Of 8 differences over 0.3 eV between those cases, r²SCAN+rVV10 had the right sign in 8, and was off by 0.63 eV (39%) on average. Most of the references rest on desorption peaks with an assumed prefactor, and are uncertain by about 15%. The largest misses, on diamond, are each for one mechanism. ", "In 94 random steps of this kind, a second search with two to four times the tries found a path more than 0.1 eV lower, or one with no barrier, in 6, where barriers averaged 1.0 eV. Six slower ones hadn't ended, and neither search can find a mechanism that wasn't among its routes.", "On our structures, mostly of non-metals, VASP's single points repeated 133 of r²SCAN+rVV10's barriers to 0.008 eV on average (1% of their mean size), and 159 reaction energies to 0.012 eV (1%). A finer k-mesh moved such values by under 0.01 eV on average (under 1%), and by 0.17 eV at most.", "Energies are electronic ones, extrapolated to no smearing, with no zero-point, thermal or entropy terms and no spin–orbit coupling. They hold for this slab and coverage, and the slab's size wasn't varied for this case."], "doubts": ["Some of these results are doubtful; see the notes after them."], "reacting_bonds": {"site_and_mechanism": "the two groups join and leave", "bonds_to_form": ["Br160–H159"], "bonds_to_break": ["Ge10–H159"], "bonds_free_to_break_or_stay": ["Ge11–Br160"]}, "outcome": "One saddle was found on the path. The path's largest rise is from the surface before the step to the products apart.", "values": [{"quantity": "barrier", "definition": "The energy of the saddle less that of the surface before the step.", "eV": {"r²SCAN+rVV10": 2.27, "HSE06-D3(BJ)": 2.29, "rev-vdW-DF2": 2.09, "RPBE": 2.11}, "agreement": "The slab's 3 methods with dispersion span 0.20 eV, or 9% of r²SCAN+rVV10's value.", "zero_point_term_to_add_eV": {"r²SCAN+rVV10": -0.07}}, {"quantity": "reverse barrier", "definition": "The energy of the saddle less that of the path's end.", "eV": {"r²SCAN+rVV10": 0.0, "HSE06-D3(BJ)": 0.01, "rev-vdW-DF2": 0.0, "RPBE": 0.02}, "agreement": "The slab's 3 methods with dispersion span 0.01 eV.", "zero_point_term_to_add_eV": {"r²SCAN+rVV10": -0.01}}, {"quantity": "largest rise", "definition": "Each method's own largest rise from one state to a later one, between the reactants and the products, among the states that it calculated. In r²SCAN+rVV10 it's from the surface before the step to the products apart.", "eV": {"r²SCAN+rVV10": 2.58, "HSE06-D3(BJ)": 2.65, "rev-vdW-DF2": 2.38, "RPBE": 2.11}, "agreement": "The slab's 3 methods with dispersion span 0.27 eV, or 10% of r²SCAN+rVV10's value.", "zero_point_term_to_add_eV": {"r²SCAN+rVV10": -0.06}}, {"quantity": "reaction energy", "definition": "The energy of the products apart less that of the surface before the step. It's negative where the step releases energy. The surface after is the lowest of 3 relaxed forms.", "eV": {"r²SCAN+rVV10": 2.58, "HSE06-D3(BJ)": 2.65, "rev-vdW-DF2": 2.38, "RPBE": 2.06}, "agreement": "The slab's 3 methods with dispersion agree on the sign, and span 0.27 eV, or 10% of r²SCAN+rVV10's value. RPBE, without dispersion, has the same sign as r²SCAN+rVV10.", "zero_point_term_to_add_eV": {"r²SCAN+rVV10": -0.06}}, {"quantity": "reaction energy before anything leaves", "definition": "The energy of the path's end less that of the surface before the step.", "eV": {"r²SCAN+rVV10": 2.26, "HSE06-D3(BJ)": 2.28, "rev-vdW-DF2": 2.09, "RPBE": 2.1}, "agreement": "The slab's 3 methods with dispersion agree on the sign, and span 0.19 eV, or 8% of r²SCAN+rVV10's value. RPBE, without dispersion, has the same sign as r²SCAN+rVV10.", "zero_point_term_to_add_eV": {"r²SCAN+rVV10": -0.06}}, {"quantity": "desorption energy of what leaves", "definition": "The energy of the products apart less that of the path's end. It includes the surface's relaxation afterwards, and no barrier to it was searched for.", "eV": {"r²SCAN+rVV10": 0.31, "HSE06-D3(BJ)": 0.37, "rev-vdW-DF2": 0.29, "RPBE": -0.04}, "agreement": "The slab's 3 methods with dispersion agree on the sign, and span 0.08 eV, or 26% of r²SCAN+rVV10's value. RPBE, without dispersion, has the opposite sign to r²SCAN+rVV10.", "zero_point_term_to_add_eV": {"r²SCAN+rVV10": 0.0}}], "rate_constants": {"about": "log₁₀ of rates in s⁻¹ over one saddle at one site, by harmonic transition-state theory. Each takes its method's energies, and r²SCAN+rVV10's quantum vibrations of the atoms that the zero-point terms cover, with those under 50 cm⁻¹ raised to that. The spread is that of the methods with dispersion. It isn't the whole error, since tunnelling, other paths, anharmonic motion and the other atoms' entropy are left out. None is given where a barrier is too low for the theory, or from a molecule that the method binds by under 3kT. They haven't been checked against measurements, and aren't rates of growth or etching.", "tables": [{"of": "From the surface before the step over the saddle. The products lie above this saddle, so the whole step can be far slower.", "rates": [{"celsius": 300, "log10_per_second": {"r²SCAN+rVV10": -6.3, "HSE06-D3(BJ)": -6.5, "rev-vdW-DF2": -4.7, "RPBE": -4.9}, "spread_in_decades": 1.8}, {"celsius": 400, "log10_per_second": {"r²SCAN+rVV10": -3.3, "HSE06-D3(BJ)": -3.5, "rev-vdW-DF2": -2.0, "RPBE": -2.2}, "spread_in_decades": 1.5}, {"celsius": 500, "log10_per_second": {"r²SCAN+rVV10": -1.2, "HSE06-D3(BJ)": -1.3, "rev-vdW-DF2": 0.0, "RPBE": -0.2}, "spread_in_decades": 1.3}]}]}, "notes": ["rev-vdW-DF2's values are less sure, since the program warned of the path's end (changed order).", "RPBE's values are less sure, since the program warned of the path's end (changed order)."], "states": {"about": "All of these are r²SCAN+rVV10's, unless a key names another method. An atom's number is its place in the cell, and a bonded neighbour is any atom within about 1.3 times the sum of the covalent radii, which at a saddle can be a mere contact. Energies count from the surface before the step, with any arriving gas far away. An imaginary wavenumber is from DFT's curvature along a direction that the optimiser's model gave, so its size is a lower limit. Stiff vibrations are the harmonic ones above 1300 cm⁻¹, of the atoms around the reacting bonds alone. Bader's charges are left out where their basins were doubtful, and on a slab with covalent bonds between like atoms, where their signs can mislead. Löwdin's are on another scale, and are too positive by the electrons that their orbitals miss, as their mean shows. Atoms' moments are Hirshfeld's. A slab's gap and edges are those of the whole thin slab at its k-points, surface states and underside included, so they aren't the material's own. Those points omit Γ, so they can overstate even the slab's gap, and serve only to compare states. Where a molecule has no bound empty level, its LUMO is a state of its box. The dipole is the whole cell's, and is positive where its positive end is on top.", "in_order": [{"state": "the surface before the step", "is": "a minimum", "energy_eV": 0.0, "lengths_Å": {"Br160–H159": 4.19, "Ge10–H159": 1.54, "Ge11–Br160": 2.35}, "stiff_vibrations_per_cm": [2052, 2063, 2064], "bonded_neighbours_Å": {"Ge10": "H159 1.54, Ge26 2.45, Ge22 2.45, Ge9 2.50", "Ge11": "Br160 2.35, Ge23 2.45, Ge27 2.45, Ge12 2.51", "H159": "Ge10 1.54", "Br160": "Ge11 2.35"}, "loewdin_charges_e": {"Ge10": 0.1, "Ge11": 0.24, "H159": -0.01, "Br160": -0.23, "mean of all atoms": 0.03}, "gap_eV": {"r²SCAN+rVV10": 1.78, "HSE06-D3(BJ)": 2.17}, "band_edges_from_the_vacuum_eV": {"r²SCAN+rVV10": {"highest_filled": -5.26, "lowest_empty": -3.48}, "HSE06-D3(BJ)": {"highest_filled": -5.44, "lowest_empty": -3.27}}, "dipole_e_Å": -0.02}, {"state": "the path's start", "is": "a minimum", "energy_eV": 0.0, "lengths_Å": {"Br160–H159": 4.18, "Ge10–H159": 1.54, "Ge11–Br160": 2.35}}, {"state": "the saddle", "is": "a saddle", "energy_eV": 2.27, "lengths_Å": {"Br160–H159": 1.5, "Ge10–H159": 2.11, "Ge11–Br160": 3.58}, "angles_deg": {"Ge10–H159–Br160": 164, "Ge11–Br160–H159": 109}, "imaginary_wavenumber_per_cm": 15, "stiff_vibrations_per_cm": [1668, 2048, 2054], "bonded_neighbours_Å": {"Ge10": "Ge22 2.45, Ge26 2.45, Ge9 2.51", "Ge11": "Ge27 2.46, Ge23 2.46, Ge12 2.52", "H159": "Br160 1.50", "Br160": "H159 1.50"}, "loewdin_charges_e": {"Ge10": 0.02, "Ge11": 0.04, "H159": 0.13, "Br160": -0.17, "mean of all atoms": 0.03}, "moments_muB": {"cell": 0.0, "Ge11": -0.5, "Ge10": 0.4}, "gap_eV": {"r²SCAN+rVV10": 0.53, "HSE06-D3(BJ)": 0.84}, "dipole_e_Å": 0.0}, {"state": "the path's end", "is": "a minimum", "energy_eV": 2.26, "lengths_Å": {"Br160–H159": 1.49, "Ge10–H159": 2.18, "Ge11–Br160": 3.71}, "stiff_vibrations_per_cm": [1814, 2048, 2053], "bonded_neighbours_Å": {"Ge10": "Ge22 2.45, Ge26 2.46, Ge9 2.51", "Ge11": "Ge27 2.46, Ge23 2.46, Ge12 2.52", "H159": "Br160 1.49", "Br160": "H159 1.49"}, "loewdin_charges_e": {"Ge10": 0.01, "Ge11": 0.04, "H159": 0.14, "Br160": -0.16, "mean of all atoms": 0.03}, "moments_muB": {"cell": -2.0, "Ge11": -0.52, "Ge10": -0.42, "Br160": -0.14}, "gap_eV": {"r²SCAN+rVV10": 0.57, "HSE06-D3(BJ)": 0.88}, "dipole_e_Å": 0.0}, {"state": "the surface after the step", "is": "a minimum", "stiff_vibrations_per_cm": [2048, 2051], "bonded_neighbours_Å": {"Ge10": "Ge26 2.46, Ge22 2.46, Ge9 2.52", "Ge11": "Ge23 2.46, Ge27 2.46, Ge12 2.52"}, "loewdin_charges_e": {"Ge10": 0.02, "Ge11": 0.02, "mean of all atoms": 0.03}, "moments_muB": {"cell": 0.0, "Ge11": -0.54, "Ge10": 0.54}, "gap_eV": {"r²SCAN+rVV10": 0.88, "HSE06-D3(BJ)": 1.2}, "band_edges_from_the_vacuum_eV": {"r²SCAN+rVV10": {"highest_filled": -5.0, "lowest_empty": -4.13}, "HSE06-D3(BJ)": {"highest_filled": -5.15, "lowest_empty": -3.95}}, "dipole_e_Å": 0.15}, {"state": "the leaving gas", "is": "a molecule of HBr", "lengths_Å": {"Br160–H159": 1.42}, "stiff_vibrations_per_cm": [2636], "bonded_neighbours_Å": {"H159": "Br160 1.42", "Br160": "H159 1.42"}, "loewdin_charges_e": {"H159": 0.22, "Br160": -0.14, "mean of all atoms": 0.04}, "homo_lumo_gap_eV": {"r²SCAN+rVV10": 6.8, "HSE06-D3(BJ)": 7.32}}]}, "structures": {"about": "Positions in Å of the reacting groups and the atoms that hold them, with the vacuum along +z. The slab is periodic in its plane, so two bonded atoms may be printed a cell apart. The minima and saddles are r²SCAN+rVV10's.", "the path's start": "Ge9 0.76 8.00 15.33; Ge10 3.25 8.00 15.34; Ge11 8.77 8.00 15.27; Ge12 11.27 8.00 15.33; Ge22 3.88 6.00 14.08; Ge23 8.11 5.97 14.06; Ge26 3.88 10.00 14.08; Ge27 8.11 10.03 14.06; H159 3.79 8.00 16.78; Br160 7.92 8.00 17.46", "the saddle": "Ge9 0.72 8.00 15.33; Ge10 3.22 8.00 15.29; Ge11 8.75 8.00 15.39; Ge12 11.27 8.00 15.34; Ge22 3.89 5.99 14.07; Ge23 8.11 6.01 14.09; Ge26 3.89 10.01 14.05; Ge27 8.11 9.99 14.09; H159 4.69 8.43 16.75; Br160 5.95 8.85 17.45", "the path's end": "Ge9 0.72 8.00 15.33; Ge10 3.23 8.00 15.31; Ge11 8.75 8.00 15.39; Ge12 11.27 8.00 15.34; Ge22 3.90 6.00 14.07; Ge23 8.11 6.01 14.09; Ge26 3.89 10.01 14.05; Ge27 8.11 9.99 14.09; H159 4.71 8.54 16.81; Br160 5.91 9.04 17.54"}, "notes_on_the_results": {"doubts": ["The total spin changes between the saddle and the path's end. The crossing between the spin states wasn't calculated, and may lie higher or slow the step.", "The total spin changes between the path's end and the products apart. The crossing between the spin states wasn't calculated, and may lie higher or slow the step.", "The program warned of the electronic state or energy of the path's end (changed order).", "The program warned of the electronic state or energy of the surface after the step (changed order)."]}, "run_times": ["relaxations with the learned potential PET-MAD and D3(BJ) (160 atoms): 53 s on 8 vCPUs (AMD EPYC).", "search for the step's paths with the learned potential PET-MAD and D3(BJ) (160 atoms): 741 s on 16 vCPUs (AMD EPYC).", "r²SCAN+rVV10 relaxation in our DFT code, with the learned potential PET-MAD choosing the steps, 3 runs (158 to 160 atoms): 255 to 325 s each on 16 vCPUs (AMD EPYC, Intel Xeon).", "r²SCAN+rVV10 single point in our DFT code, with a search for lower electronic states, 8 runs (158 to 160 atoms): 357 to 1,290 s each on 16 vCPUs (AMD EPYC, Intel Xeon).", "r²SCAN+rVV10 search for saddles and their ends in our DFT code, with the learned potential PET-MAD choosing the steps (160 atoms): 17,601 s on 16 vCPUs (Intel Xeon).", "a run of our DFT code that needed more memory, 2 runs (158 atoms): 582 to 1,126 s each on 16 vCPUs (AMD EPYC, Intel Xeon).", "r²SCAN+rVV10 relaxation in our DFT code, with the learned potential PET-MAD choosing the steps (158 atoms): 557 s on 32 vCPUs (AMD EPYC).", "r²SCAN+rVV10 relaxation of a molecule in our DFT code, with the learned potential PET-MAD choosing the steps (2 atoms): 16 s on 8 vCPUs (AMD EPYC).", "r²SCAN+rVV10 single point of a molecule in our DFT code, with a search for lower electronic states (2 atoms): 17 s on 8 vCPUs (AMD EPYC).", "rev-vdW-DF2 single point of a molecule in our DFT code, with a search for lower electronic states (2 atoms): 10 s on 8 vCPUs (AMD EPYC).", "RPBE single point of a molecule in our DFT code, with a search for lower electronic states (2 atoms): 5 s on 8 vCPUs (AMD EPYC).", "HSE06-D3(BJ) single point of a molecule in our DFT code, with a search for lower electronic states (2 atoms): 11 s on 8 vCPUs (AMD EPYC).", "rev-vdW-DF2 single point in our DFT code, with a search for lower electronic states (160 atoms): 169 s on 16 vCPUs (AMD EPYC).", "RPBE single point in our DFT code, with a search for lower electronic states (160 atoms): 134 s on 16 vCPUs (AMD EPYC).", "HSE06-D3(BJ) single point in our DFT code, with a search for lower electronic states (160 atoms): 44 s on one H100.", "rev-vdW-DF2 single points on 3 structures in our DFT code, with a search for lower electronic states (160 atoms): 982 s on 16 vCPUs (AMD EPYC).", "RPBE single points on 3 structures in our DFT code, with a search for lower electronic states (160 atoms): 1,673 s on 16 vCPUs (Intel Xeon).", "HSE06-D3(BJ) single points on 3 structures in our DFT code, with a search for lower electronic states (160 atoms): 146 s on one H100.", "r²SCAN+rVV10 force constants by finite differences in our DFT code (158 atoms): 1,935 s on 32 vCPUs (AMD EPYC).", "r²SCAN+rVV10 force constants by finite differences in our DFT code, 3 runs (160 atoms): 1,919 to 8,564 s each on 16 vCPUs (AMD EPYC, Intel Xeon).", "r²SCAN+rVV10 force constants by finite differences in our DFT code (2 atoms): 20 s on 8 vCPUs (AMD EPYC)."]}